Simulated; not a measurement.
{"layers_of": "OH", "formula": "HO", "series": "Only the coverage changes.", "face": "HfSi(210)", "about": "Part of a network of reactions for the thermal atomic layer deposition of HfSi on itself. The slab was cut from the crystal at rev-vdW-DF2's lattice (a = 6.878, b = 3.778, c = 5.234 Å), and is 6.0 Å thick, with its lowest 42% of atoms held and Si outermost. In rev-vdW-DF2 it had the lowest surface energy of 39 endings of 9 low-index faces that aren't polar, each in its smallest cell, at chemical potentials midway between those of the film's equilibria with its two neighbouring solids. In rev-vdW-DF2's tests of this slab with Cl, CO and an adatom, a finer k-mesh than the energies' moved an energy of adsorption by up to 0.004 eV (0.2%), a wider cell (where the site was the same) by 0.009 eV (0.5%), and more held layers by 0.07 eV (4.1%), where the percentages are of those energies' mean size.", "method": "Plane-wave PAW DFT in our DFT code. rev-vdW-DF2 made the structures and vibrations, from starts that learned potentials proposed, and r²SCAN+rVV10, optB88-vdW and RPBE are single points on those structures. optB88-vdW is close kin to rev-vdW-DF2, so their agreement shows little. RPBE has no dispersion, so it binds large fragments too weakly, to the slab and to each other. A star marks what is adsorbed. Energies are electronic, with no zero-point energy unless they say so. PET-MAD ran with D3 dispersion. The slab is Hf24Si24, with its lowest 20 atoms held, in a cell of 1.07 nm² by 22.5 Å, with a dipole correction. Its k-mesh is 2×2 shifted for structures and 3×3 for energies, which are extrapolated from a Gaussian smearing of 0.2 eV. Each energy had a search for lower electronic states. rev-vdW-DF2's also tested for a magnet, and the other methods have spin only where it found one. Each layer is the lowest that was found with every copy whole and touching the slab, and with no atom of the slab over about 1.8 Å from its site. It has to repeat with the cell, so an order that doesn't fit is missed. Copies may not come within bonding distance, of about 1.25 single bonds, except by metal, Si or B atoms, or as bare P. Nothing here tests a layer against breaking up, or against a compound of the film.", "known_errors": ["Against 9 binding energies of H, O and small molecules on Ru, Rh and Ir, derived from measurements, the mean absolute error was 0.33 eV (29% of the mean size) in rev-vdW-DF2, 0.49 (43%) in r²SCAN+rVV10, 0.33 (29%) in optB88-vdW and 0.29 (25%) in RPBE. In rev-vdW-DF2, all of them were too strong. RPBE's error is mostly that of NH₃ and two alkanes, which it binds too weakly or not at all. In rev-vdW-DF2, 7 differences between them of over 0.2 eV (0.61 on average) were 25% off, and 100% had the right sign. So rev-vdW-DF2 missed our pass mark (0.2 eV and 25%, with differences under 50% off and 85% right in sign). Trends between faces are barely tested. No measured case had a halogen, a precursor or a large ligand, or was on Mo or a compound.", "Against the 7 densest layers seen in vacuum on Ru and Rh, the mean absolute error was 0.10 of a layer (17% of the mean size) in rev-vdW-DF2, 0.14 (23%) in r²SCAN+rVV10, 0.10 (17%) in optB88-vdW and 0.08 (14%) in RPBE. Ours end where one more molecule binds by under 30 kT, partly at assumed temperatures, and Cl's and Br's were 56% and 31% too dense in rev-vdW-DF2, though slow sticking may limit the measured ones. Against 2 measured falls of binding with coverage on Ru, the mean absolute error was 0.18 eV (41% of the mean size) in rev-vdW-DF2, 0.15 (34%) in r²SCAN+rVV10, 0.18 (40%) in optB88-vdW and 0.07 (16%) in RPBE. So rev-vdW-DF2 met our pass mark (20% in the layers, and 0.2 eV and 50% in the falls). No measured case was of a large ligand, or on Mo or a compound.", "For 42 random fragments and faces, a search twice as long from another seed differed by 0.010 eV a copy on average over 216 counts (4% of their mean change with coverage), and 0.24 at worst, where no atom of the slab had moved by over 0.8 Å. Where one had, it was 0.037 eV a copy on average over 69 counts (11% of their mean change with coverage), and 0.23 at worst.", "In 54 random cases with no spin in the narrower cells, VASP's r²SCAN+rVV10 gave the changes in a copy's mean energy with coverage within 0.011 eV of this program's on average (2.4% of their mean size), and 0.05 eV at worst."], "search": "At each count the learned potential PET-MAD began 80 to 144 relaxations, of ordered and random arrangements and of changes to the lowest. Another learned potential also ranked the lowest, with short anneals. DFT relaxed up to 4 of each count, and a lower one may exist.", "reaction": "H2O(g) → OH* + 0.5 H2(g)", "how_to_read": "A further copy's energy is the mean for those added since the row before. Structures have z from the clean slab's highest atom. Distances between copies leave out H. Only the last listed copy vibrates, with everything else still, and it needn't be a typical one.", "clean_face_in_rev-vdW-DF2": {"sides_Å": [[11.48, 0.0], [-4.77, 9.32]], "repeats_of_its_smallest_cell": 2, "work_function_eV": 4.4, "highest_atoms_Å": "Si 4.94 3.32 -0.71; Si 2.56 7.98 -0.71; Si -0.15 2.08 -0.71; Si -2.54 6.73 -0.71; Hf 2.24 3.33 -0.88; Hf -0.15 7.99 -0.88; Hf 7.37 4.53 -0.87; Hf 4.98 9.19 -0.87; Hf 4.35 5.90 -0.44; Hf 6.74 1.24 -0.44; Hf -0.80 4.75 -0.43; Hf 1.59 0.09 -0.43; Si 1.60 5.85 -0.01; Si 3.99 1.19 -0.01; Si 6.65 7.20 0.00; Si 9.04 2.55 0.00"}, "layers": [{"copies": 1, "per_nm²": 0.9, "each_further_copy_eV": {"rev-vdW-DF2": -1.27, "r²SCAN+rVV10": -1.31, "optB88-vdW": -1.38, "RPBE": -0.97, "range": "0.41 eV, 33% of their mean size (0.11 eV without RPBE)", "signs": "agree"}, "in_rev-vdW-DF2": {"copies_by_their_bonds": {"O to 1 Hf": 1}, "bonds_to_the_slab_Å": {"O–Hf": "1.92"}, "mean_bader_charge_e": -0.61, "work_function_eV": 4.3, "largest_move_of_a_slab_atom_Å": 0.39, "the_last_copy's_wavenumbers_cm-1": "103 127 203 262 616 3811", "structure_Å": "O -0.94 4.85 1.87; H -1.40 4.67 2.70"}}, {"copies": 4, "per_nm²": 3.7, "each_further_copy_eV": {"rev-vdW-DF2": -1.24, "r²SCAN+rVV10": -1.27, "optB88-vdW": -1.35, "RPBE": -0.95, "range": "0.40 eV, 33% of their mean size (0.11 eV without RPBE)", "signs": "agree"}, "mean_of_all_copies_eV": {"rev-vdW-DF2": -1.25, "r²SCAN+rVV10": -1.28, "optB88-vdW": -1.35, "RPBE": -0.95}, "in_rev-vdW-DF2": {"copies_by_their_bonds": {"O to 1 Hf": 4}, "bonds_to_the_slab_Å": {"O–Hf": "1.93"}, "to_the_nearest_other_copy_Å": "5.23", "mean_bader_charge_e": -0.61, "work_function_eV": 4.24, "largest_move_of_a_slab_atom_Å": 0.38, "the_last_copy's_wavenumbers_cm-1": "101 134 286 288 608 3789", "structure_Å": "O 6.73 1.06 1.86; H 6.15 0.83 2.60; O 4.34 5.72 1.86; H 3.77 5.49 2.60; O 1.44 0.19 1.87; H 0.92 -0.13 2.61; O -0.94 4.85 1.87; H -1.47 4.53 2.61"}}, {"copies": 6, "per_nm²": 5.6, "each_further_copy_eV": {"rev-vdW-DF2": -0.91, "r²SCAN+rVV10": -0.97, "optB88-vdW": -0.97, "RPBE": -0.32, "range": "0.65 eV, 82% of their mean size (0.06 eV without RPBE)", "signs": "agree"}, "mean_of_all_copies_eV": {"rev-vdW-DF2": -1.13, "r²SCAN+rVV10": -1.18, "optB88-vdW": -1.23, "RPBE": -0.74}, "in_rev-vdW-DF2": {"copies_by_their_bonds": {"O to 1 Hf": 5, "O to 1 Hf and 1 Si": 1}, "bonds_to_the_slab_Å": {"O–Hf": "1.94 to 2.23", "O–Si": "1.80"}, "to_the_nearest_other_copy_Å": "2.49 to 3.11", "mean_bader_charge_e": -0.64, "work_function_eV": 4.45, "largest_move_of_a_slab_atom_Å": 0.37, "the_last_copy_is_bonded": "O to 1 Hf", "the_last_copy's_wavenumbers_cm-1": "156 186 532 593 784 3446", "structure_Å": "O 4.49 5.69 1.79; H 3.88 5.48 2.51; O 6.61 0.75 1.75; H 5.99 0.12 2.16; O -3.07 9.32 1.84; H -2.30 9.11 2.39; O -0.96 5.14 1.80; H -1.62 4.85 2.45; O 6.81 5.80 0.89; H 6.08 5.68 1.59; O -0.31 7.95 1.46; H -0.45 7.07 1.88"}}, {"copies": 8, "per_nm²": 7.5, "each_further_copy_eV": {"rev-vdW-DF2": -1.07, "r²SCAN+rVV10": -1.12, "optB88-vdW": -1.17, "RPBE": -0.45, "range": "0.72 eV, 76% of their mean size (0.10 eV without RPBE)", "signs": "agree"}, "mean_of_all_copies_eV": {"rev-vdW-DF2": -1.12, "r²SCAN+rVV10": -1.16, "optB88-vdW": -1.21, "RPBE": -0.67}, "in_rev-vdW-DF2": {"copies_by_their_bonds": {"O to 2 Hf": 4, "O to 1 Hf": 4}, "bonds_to_the_slab_Å": {"O–Hf": "2.00 to 2.24"}, "to_the_nearest_other_copy_Å": "2.87 to 2.88", "mean_bader_charge_e": -0.65, "work_function_eV": 4.37, "largest_move_of_a_slab_atom_Å": 0.43, "the_last_copy_is_bonded": "O to 1 Hf", "the_last_copy's_wavenumbers_cm-1": "142 161 303 506 559 3710", "structure_Å": "O 6.91 3.35 0.98; H 6.10 3.73 1.42; O -1.37 8.32 0.98; H -1.53 7.44 1.42; O 4.66 5.00 1.68; H 3.95 4.62 2.22; O -1.34 5.52 1.69; H -2.05 5.16 2.25; O 1.05 0.87 1.69; H 0.33 0.51 2.24; O 1.02 3.66 0.98; H 0.85 2.78 1.42; O 4.52 8.01 0.98; H 3.71 8.38 1.42; O 7.05 0.34 1.68; H 6.33 -0.04 2.22"}}, {"copies": 10, "per_nm²": 9.4, "each_further_copy_eV": {"rev-vdW-DF2": -0.7, "r²SCAN+rVV10": -0.74, "optB88-vdW": -0.77, "RPBE": -0.15, "range": "0.62 eV, 105% of their mean size (0.07 eV without RPBE)", "signs": "agree"}, "mean_of_all_copies_eV": {"rev-vdW-DF2": -1.04, "r²SCAN+rVV10": -1.08, "optB88-vdW": -1.12, "RPBE": -0.57}, "in_rev-vdW-DF2": {"copies_by_their_bonds": {"O to 2 Hf": 4, "O to 1 Hf": 4, "O to 1 Hf and 1 Si": 2}, "bonds_to_the_slab_Å": {"O–Hf": "2.01 to 2.33", "O–Si": "1.77"}, "to_the_nearest_other_copy_Å": "2.64 to 2.91", "mean_bader_charge_e": -0.68, "work_function_eV": 4.02, "largest_move_of_a_slab_atom_Å": 0.53, "the_last_copy_is_bonded": "O to 1 Hf and 1 Si", "the_last_copy's_wavenumbers_cm-1": "201 321 511 771 955 3328", "structure_Å": "O 7.01 3.42 1.05; H 6.22 3.80 1.51; O 9.67 3.25 1.33; H 8.78 3.50 1.69; O -1.24 8.43 0.97; H -1.32 7.54 1.44; O 4.70 5.04 1.74; H 3.99 4.57 2.21; O -1.06 5.91 1.73; H -1.40 5.50 2.54; O 1.10 0.80 1.71; H 0.39 0.42 2.26; O 0.99 3.63 1.05; H 0.84 2.76 1.48; O 4.57 7.99 0.97; H 3.81 8.48 1.43; O 7.50 0.42 1.70; H 7.00 0.48 2.53; O 4.96 1.34 1.35; H 4.65 0.47 1.70"}}, {"copies": 12, "per_nm²": 11.2, "each_further_copy_eV": {"rev-vdW-DF2": -0.5, "r²SCAN+rVV10": -0.58, "optB88-vdW": -0.55, "RPBE": 0.07, "range": "0.65 eV, 153% of their mean size (0.08 eV without RPBE)", "signs": "differ, but only by RPBE's"}, "mean_of_all_copies_eV": {"rev-vdW-DF2": -0.95, "r²SCAN+rVV10": -1.0, "optB88-vdW": -1.03, "RPBE": -0.46}, "in_rev-vdW-DF2": {"copies_by_their_bonds": {"O to 1 Hf": 6, "O to 2 Hf": 3, "O to 1 Hf and 1 Si": 2, "O to 1 Si": 1}, "bonds_to_the_slab_Å": {"O–Hf": "1.99 to 2.29", "O–Si": "1.68 to 1.76"}, "to_the_nearest_other_copy_Å": "2.57 to 2.89", "mean_bader_charge_e": -0.67, "work_function_eV": 4.51, "largest_move_of_a_slab_atom_Å": 0.55, "the_last_copy_is_bonded": "O to 1 Hf", "the_last_copy's_wavenumbers_cm-1": "116 160 255 500 552 3732", "structure_Å": "O 4.94 4.75 1.64; H 4.22 4.18 1.98; O 8.86 4.90 0.91; H 8.73 4.29 1.67; O 4.53 7.94 0.93; H 3.74 8.41 1.37; O 6.92 3.19 0.95; H 6.13 3.65 1.40; O -0.23 8.13 1.34; H 0.27 7.55 1.94; O 9.54 2.34 1.79; H 10.29 2.98 2.00; O 2.53 6.04 1.34; H 2.43 5.15 1.78; O -0.20 4.31 1.69; H 0.72 3.96 1.77; O 7.41 0.29 1.65; H 7.82 0.85 2.34; O 2.30 3.40 1.36; H 2.21 2.52 1.79; O 4.90 1.36 1.30; H 4.80 0.42 1.67; O 1.67 0.61 1.74; H 1.39 0.10 2.52"}}, {"copies": 14, "per_nm²": 13.1, "mean_of_all_copies_eV": {"rev-vdW-DF2": -0.95, "r²SCAN+rVV10": -1.01, "optB88-vdW": -1.03, "RPBE": -0.43}, "in_rev-vdW-DF2": {"copies_by_their_bonds": {"O to 2 Hf": 7, "O to 1 Si": 3, "O to 2 Hf and 1 Si": 2, "O to 1 Hf and 1 Si": 1, "O to 1 Hf": 1}, "bonds_to_the_slab_Å": {"O–Hf": "2.06 to 2.52", "O–Si": "1.67 to 1.86"}, "to_the_nearest_other_copy_Å": "2.44 to 2.85", "mean_bader_charge_e": -0.73, "work_function_eV": 3.92, "largest_move_of_a_slab_atom_Å": 1.2, "the_last_copy_is_bonded": "O to 1 Si", "the_last_copy's_wavenumbers_cm-1": "220 257 508 703 932 3426", "structure_Å": "O 8.43 0.03 1.07; H 8.82 0.60 1.77; O 1.02 9.06 1.07; H 1.58 8.39 1.54; O 8.90 4.99 1.01; H 8.59 5.80 1.49; O 2.87 4.49 0.97; H 3.47 4.30 1.74; O 1.62 2.03 1.07; H 2.38 2.00 1.68; O 11.32 0.10 1.02; H 11.28 0.98 1.45; O 2.02 6.60 2.08; H 3.00 6.51 2.22; O 0.32 4.34 1.91; H 0.66 3.41 1.83; O 7.21 6.97 1.70; H 7.19 7.90 2.01; O -0.13 6.52 0.89; H -0.68 6.79 1.67; O -1.74 8.63 1.07; H -1.37 9.22 1.76; O 4.65 5.92 1.82; H 5.49 6.30 2.17; O 6.96 2.91 1.02; H 6.13 3.14 1.48; O 4.20 1.81 1.63; H 4.89 1.19 1.99"}}, {"copies": 16, "per_nm²": 15.0, "mean_of_all_copies_eV": {"rev-vdW-DF2": -0.93, "r²SCAN+rVV10": -1.0, "optB88-vdW": -1.01, "RPBE": -0.39}, "in_rev-vdW-DF2": {"copies_by_their_bonds": {"O to 2 Hf": 8, "O to 1 Si": 4, "O to 2 Hf and 1 Si": 2, "O to 1 Hf": 1, "O to 1 Hf and 1 Si": 1}, "bonds_to_the_slab_Å": {"O–Hf": "2.09 to 2.61", "O–Si": "1.65 to 1.91"}, "to_the_nearest_other_copy_Å": "2.45 to 2.70", "mean_bader_charge_e": -0.72, "work_function_eV": 3.89, "largest_move_of_a_slab_atom_Å": 1.28, "the_last_copy_is_bonded": "O to 1 Si", "the_last_copy's_wavenumbers_cm-1": "220 253 513 605 927 3479", "structure_Å": "O 8.47 0.15 0.98; H 8.81 0.80 1.64; O 1.02 9.06 1.07; H 1.53 8.37 1.56; O 8.96 4.93 1.10; H 8.68 5.76 1.55; O 3.02 4.54 1.03; H 3.54 4.08 1.74; O 1.64 2.07 1.08; H 2.40 2.02 1.71; O 11.27 0.14 0.97; H 11.11 0.97 1.49; O 4.38 6.90 1.62; H 4.21 7.87 1.59; O 1.94 6.56 2.21; H 2.96 6.64 2.17; O 0.35 4.31 1.96; H 0.66 3.37 1.84; O 7.33 7.02 1.62; H 7.04 7.83 2.07; O -0.13 6.52 0.89; H -0.67 6.79 1.67; O -1.72 8.65 1.05; H -1.33 9.23 1.74; O 5.90 4.82 1.13; H 6.19 5.50 1.79; O 7.16 2.71 0.99; H 6.47 3.22 1.48; O 9.75 2.31 1.62; H 9.51 3.15 2.08; O 4.20 1.83 1.63; H 4.94 1.29 2.00"}}], "denser_layers": "With 17 copies DFT's relaxations left no such layer: two copies came within bonding distance (7 starts). So the last row is where the search ended, and a real layer may saturate before or after it.", "unevenness": "In rev-vdW-DF2 these counts lie above patches of a thinner and a denser layer: 6 (0.16 eV a cell), 12 (0.57 eV a cell). Either the copies gather into islands, or the denser layer rebuilds the face, or the cell or the search missed a lower arrangement.", "lower_structures": ["In rev-vdW-DF2, with 14 in the cell, a start in which one of the slab's atoms left its site ended 0.12 eV a cell lower, so that layer is at best metastable.", "In rev-vdW-DF2, with 16 in the cell, a start in which two copies came within bonding distance ended 0.19 eV a cell lower, so that layer is at best metastable."], "whether_the_methods_agree_on_further_copies": {"margin_eV": 0.05, "on_each_member's_sign": {"agree": 5, "disagree": 1}, "on_each_pair's_order": {"agree": 14, "disagree": 0, "too_close_to_tell": 1}}, "doubts": ["Some of these results are doubtful; see the notes after them."], "notes_on_the_results": {"doubts": ["With 14, 16 in the cell, atoms of the slab move by up to 1.3 Å, which the listed structures don't show. So those energies include a lifting of atoms or a rebuilding of the face, which wasn't searched for itself. They can lie several eV a cell above the lowest, so no further copy's energy is listed between such a row and the next."]}, "run_times": ["a search for a fragment's layers with the learned potential PET-MAD (84 atoms): 4,828 s on 16 vCPUs (Intel Xeon).", "anneals by molecular dynamics, and relaxations with a learned potential, and not DFT, 9 runs (50 to 82 atoms): 77 to 148 s each on one shared H100.", "relaxations with a learned potential, and not DFT, 9 runs (50 to 82 atoms): 1 to 3 s each on one shared H100.", "rev-vdW-DF2 relaxation of a slab in our DFT code, 41 runs (48 to 82 atoms): 45 to 503 s each on 16 vCPUs (AMD EPYC, Intel Xeon).", "rev-vdW-DF2 single point on a slab in our DFT code, with a search for lower electronic states, 10 runs (48 to 80 atoms): 25 to 862 s each on 16 vCPUs (AMD EPYC, Intel Xeon).", "r²SCAN+rVV10 single point on a slab in our DFT code, with a search for lower electronic states, 9 runs (48 to 80 atoms): 90 to 319 s each on 16 vCPUs (AMD EPYC, Intel Xeon).", "optB88-vdW single point on a slab in our DFT code, with a search for lower electronic states, 9 runs (48 to 80 atoms): 34 to 136 s each on 16 vCPUs (AMD EPYC, Intel Xeon).", "RPBE single point on a slab in our DFT code, with a search for lower electronic states, 9 runs (48 to 80 atoms): 24 to 97 s each on 16 vCPUs (AMD EPYC, Intel Xeon).", "rev-vdW-DF2 force constants of an adsorbate by finite differences in our DFT code, 8 runs (50 to 80 atoms): 155 to 356 s each on 16 vCPUs (AMD EPYC, Intel Xeon)."]}